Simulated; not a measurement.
{"step": "Al(CH3)2Cl* → Al(CH3)2* + Cl*", "face": "RuAl(110)", "about": "Part of a network of reactions for the thermal atomic layer deposition of RuAl on itself. The slab was cut from the crystal at rev-vdW-DF2's lattice (a = 2.993 Å), and is 6.3 Å thick, with its lowest 50% of atoms held and Al and Ru outermost. In rev-vdW-DF2 its surface energy is 42% above that of the lowest face that was tried, (100), at chemical potentials midway between those of the film's equilibria with its two neighbouring solids. In rev-vdW-DF2's tests of this slab with Cl, CO and an adatom, a finer k-mesh than the energies' moved an energy of adsorption by up to 0.007 eV (0.4%), a wider cell (where the site was the same) by 0.01 eV (0.6%), and more held layers by 0.05 eV (2.7%), where the percentages are of those energies' mean size. The clean slab has no moment in rev-vdW-DF2, but r²SCAN+rVV10 has a magnetic state that is 1 meV an atom lower, which isn't used.", "method": "Plane-wave PAW DFT in our DFT code. rev-vdW-DF2 made the structures and vibrations, from starts that learned potentials proposed, and r²SCAN+rVV10, optB88-vdW and RPBE are single points on those structures. optB88-vdW is close kin to rev-vdW-DF2, so their agreement shows little, and RPBE has no dispersion, so it binds large fragments too weakly. A star marks what is adsorbed. Each fragment is alone in its cell on a clean face, where a film that grows is crowded and rough. Energies are electronic, with no zero-point energy unless they say so. The slab is Al32Ru32, with its lowest 32 atoms held, in a cell of 1.01 nm² by 25 Å, with a dipole correction. Its k-mesh is 2×2 shifted for structures and 3×3 for energies, which are extrapolated from a Gaussian smearing of 0.2 eV. Each energy had a search for lower electronic states. rev-vdW-DF2's also tested for a magnet, and the other methods have spin only where it found one. Wavenumbers are with the slab held still, so by the reduced mass the stretch of a bond to one of its atoms is too low, by up to about half where that atom is much the lighter. Reactants and products are each at their lowest found, and apart, from runs that aren't among those timed here. For a metal complex that any cycle doses, a whole silane, H2, O2, O3 and N2O, that is only among the forms in which it lands from the gas. Free molecules and solids were relaxed in rev-vdW-DF2 too, in cells and meshes of their own, and each method has one cutoff for them and the slab. Atoms count as bonded within 1.22 times the sum of their covalent radii plus 0.1 Å, and hollows of different stacking aren't told apart.", "search": "The learned potential PET-MAD began 18 scans and 40 guesses with the bonds half made, and refined the lowest, which it also tried at 24 other places. Another learned potential climbed from 32 copies of the lowest tops. DFT tried 3 of the lowest paths, and a lower one may exist. Moves between sites and conformers are taken to be faster than the step. One calculator jumped between all these structures, which is the likely cause of any warning on its trajectory's energy.", "known_errors": ["Against 15 barriers of small molecules on Ru, Rh, Ir and NiAl, derived from measurements (three are those of functionals that match molecular beams, one of them RPBE), the mean absolute error was 0.41 eV (46% of the mean size) in rev-vdW-DF2, 0.50 (55%) in r²SCAN+rVV10, 0.35 (39%) in optB88-vdW and 0.16 (18%) in RPBE. On average rev-vdW-DF2 put the 7 from the gas 0.56 eV (77%) too low, the 5 splittings on the surface 0.29 eV (31%) too low and the 3 recombinations 0.28 eV (22%) too high. In rev-vdW-DF2, 29 differences between them of over 0.2 eV (0.87 on average) were 58% off, and 86% had the right sign. So rev-vdW-DF2 missed our pass mark (0.2 eV and 25%, with differences under 50% off and 85% right in sign). RPBE met it. Trends between faces are barely tested. No measured case had a halogen, a precursor or a large ligand, or was on Mo or a silicide.", "In all 26 whole reactions that were checked against tabulated enthalpies (of metal halides, carbonyls and RuO₄), all four methods put the way from the gaseous precursor to the film too far uphill, by a mean 1.6 to 1.9 eV a molecule (47% to 57% of the mean size). Their spread doesn't show this error, and how it's shared among the steps is unknown.", "A random 162 steps were searched again on PET-MAD alone, about three times as hard and from another seed. In rev-vdW-DF2 its top was over 0.1 eV lower (about 14% of a typical barrier) in 24, and that much higher in 11. Only 10 of the lower ones were converged saddles that lead to the products, and those were at most 0.5 eV lower.", "As a test of the program alone, VASP made r²SCAN+rVV10 single points on the same structures for 1099 steps of smaller fragments without spin. Its barriers differed from our DFT code's by a mean 0.004 eV (0.6% of their mean size), and by at most 0.03."], "outcome": "On the lowest proposed path DFT found no saddle, and its start relaxed straight to the products. The top is no stationary point: DFT relaxed it with its reacting coordinates held where PET-MAD's path was highest, and with springs on any other bond within the adsorbate that was about to part.", "top_above_the_reactants_eV": {"rev-vdW-DF2": -0.04, "r²SCAN+rVV10": -0.12, "optB88-vdW": 0.01, "RPBE": 0.15, "range": "0.27 eV, of values near zero (0.13 eV without RPBE)"}, "top_above_the_free_molecule_eV": {"rev-vdW-DF2": -1.98, "r²SCAN+rVV10": -2.36, "optB88-vdW": -1.88, "RPBE": -0.7, "range": "1.66 eV, 96% of their mean size (0.48 eV without RPBE)", "signs": "agree"}, "reaction_energy_eV": {"rev-vdW-DF2": -0.09, "r²SCAN+rVV10": -0.1, "optB88-vdW": -0.02, "RPBE": -0.02, "range": "0.08 eV, of values near zero (0.08 eV without RPBE)", "signs": "too near zero to tell"}, "rates": {"about": "By transition-state theory, at kT/h over the highest in free energy of the top and the two sides, with no tunnelling, diffusion or count of equivalent paths. Where two fragments meet, a constant is per site, and is to be multiplied by both coverages. The adsorbate's atoms vibrate harmonically on a rigid slab, with imaginary modes and those under 50 cm⁻¹ raised to that, which understates the entropy of what is loosely bound.", "°C": [200, 300, 400], "forward": {"rev-vdW-DF2_zero_point_change_to_the_top_eV": -0.05, "rev-vdW-DF2_prefactor_over_the_top_at_300_°C_per_s": "1.3e+12", "log10_rate_constant_per_s": {"rev-vdW-DF2": [13.0, 12.9, 12.8], "r²SCAN+rVV10": [13.0, 13.1, 13.1], "optB88-vdW": [12.5, 12.4, 12.4], "RPBE": [11.0, 11.2, 11.4], "range": [2.0, 1.9, 1.7], "range_without_RPBE": [0.5, 0.7, 0.7]}}, "backward": {"rev-vdW-DF2_zero_point_change_to_the_top_eV": -0.02, "rev-vdW-DF2_prefactor_over_the_top_at_300_°C_per_s": "8.7e+11", "log10_rate_constant_per_s": {"rev-vdW-DF2": [11.6, 11.7, 11.8], "r²SCAN+rVV10": [11.5, 11.8, 12.0], "optB88-vdW": [11.9, 11.9, 11.9], "RPBE": [10.4, 10.7, 10.9], "range": [1.5, 1.2, 1.1], "range_without_RPBE": [0.4, 0.2, 0.2]}}, "from_the_gas": {"about": "Of an ideal gas that is trapped at every collision, and then either leaves or takes this step, on 15 sites a nm².", "collisions_per_site_and_s_at_10_Pa": [8400.0, 7600.0, 7000.0], "log10_chance_per_collision": {"rev-vdW-DF2": [0.0, 0.0, 0.0], "r²SCAN+rVV10": [0.0, 0.0, 0.0], "optB88-vdW": [0.0, 0.0, 0.0], "RPBE": [0.0, -0.2, -0.6], "range": [0.0, 0.2, 0.6], "range_without_RPBE": [0.0, 0.0, 0.0]}}}, "in_rev-vdW-DF2": {"apart": {"Al(CH3)2Cl*": "Al to 1 Al and 2 Ru; C to 1 Ru; Cl to 1 Ru", "Al(CH3)2*": "Al to 2 Al and 2 Ru; C to 1 Ru", "Cl*": "Cl to 1 Al and 2 Ru"}, "along_the_path": {"top": {"eV_against_the_top_on_the_structures_mesh": 0.0, "parting_Al1–Cl10_Å": 3.21, "bonded": "Al to 2 Al and 2 Ru; Cl to 1 Al and 2 Ru"}, "after": {"eV_against_the_top_on_the_structures_mesh": -0.01, "parting_Al1–Cl10_Å": 3.43, "bonded": "Al to 2 Al and 2 Ru; Cl to 1 Al and 2 Ru"}}, "at_the_top": {"bonds_to_the_slab_Å": {"Al1–Ru(s)": [2.48, 2.48], "Al1–Al(s)": [2.78, 3.02], "Cl10–Al(s)": [2.46], "Cl10–Ru(s)": [2.56, 2.56]}, "own_bonds_Å": {"Al1–C2": 1.99, "Al1–C6": 1.99}, "bader_charge_e": 0.02, "bader_charges_e": {"Al1": 2.0, "C2": -0.73, "C6": -0.72, "Cl10": -0.66}, "work_function_eV": {"clean": 4.91, "with_it": 4.43}, "d_band_centre_of_the_bonded_atoms_when_clean_eV": -0.83, "largest_move_of_a_slab_atom_Å": 0.17, "wavenumbers_cm-1": "29i 82 95 104 122 130 132 142 195 221 237 274 444 502 611 637 638 655 1152 1162 1343 1362 1368 1372 2767 2853 2942 2948 3013 3013", "structure_Å": "Al1 0.00 0.00 1.97; C2 0.97 1.54 2.77; H3 1.80 1.13 3.36; H4 0.25 2.06 3.43; H5 1.42 2.34 2.14; C6 -1.05 -1.38 2.93; H7 -1.75 -0.87 3.61; H8 -0.35 -2.01 3.51; H9 -1.67 -2.08 2.32; Cl10 2.64 -1.83 1.94; Al(s) -1.83 1.33 -0.02; Al(s) 1.53 -1.04 -0.11; Ru(s) -1.06 -1.17 0.06; Ru(s) 0.78 1.43 0.11; Ru(s) 4.20 -1.16 0.03; Ru(s) 2.53 -3.52 0.03"}}, "notes": ["Another path has a saddle in rev-vdW-DF2, at +0.26 eV from this top.", "In rev-vdW-DF2, r²SCAN+rVV10 the top lies below the reactants or the products, so the barrier is only the rise to the higher of those."], "doubts": ["Some of these results are doubtful; see the notes after them."], "notes_on_the_results": {"doubts": ["On PET-MAD the molecule broke as it landed in 17 of 112 tries, so it probably also has a faster way to split than this one."]}, "run_times": ["a search for a fragment's poses with the learned potential PET-MAD (74 atoms): 646 s on 16 vCPUs (AMD EPYC).", "a search for a step's saddles with the learned potential PET-MAD (74 atoms): 485 s on 16 vCPUs (AMD EPYC).", "rev-vdW-DF2 search for a saddle and its ends in our DFT code, with the learned potential PET-MAD choosing the steps, 2 runs (74 atoms): 567 to 2,173 s each on 16 vCPUs (Intel Xeon).", "rev-vdW-DF2 relaxation of a slab in our DFT code (64 atoms): 22 s on 16 vCPUs (AMD EPYC).", "rev-vdW-DF2 single point on a slab in our DFT code, with a search for lower electronic states, 3 runs (64 to 74 atoms): 15 to 615 s each on 16 vCPUs (AMD EPYC, Intel Xeon).", "r²SCAN+rVV10 single point on a slab in our DFT code, with a search for lower electronic states, 2 runs (64 to 74 atoms): 149 to 202 s each on 16 vCPUs (Intel Xeon).", "optB88-vdW single point on a slab in our DFT code, with a search for lower electronic states, 2 runs (64 to 74 atoms): 29 to 36 s each on 16 vCPUs (AMD EPYC).", "RPBE single point on a slab in our DFT code, with a search for lower electronic states, 2 runs (64 to 74 atoms): 24 to 29 s each on 16 vCPUs (AMD EPYC).", "searches for saddles and their ends with a learned potential, and not DFT (74 atoms): 16 s on one shared H100.", "rev-vdW-DF2 force constants of an adsorbate by finite differences in our DFT code, 2 runs (74 atoms): 390 to 723 s each on 16 vCPUs (AMD EPYC, Intel Xeon)."]}